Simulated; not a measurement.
{"title": "an adsorbed MoCl₂ taking Cl from the terrace, and leaving as MoCl₃, on Mo(110) with 1 Cl on the cell's terrace", "sort": "a metal adatom's uptake of a ligand, and its desorption", "process": "chemical etching, by neutral molecules or atoms in a vacuum, with no ions, light or solvent", "equation": "*MoCl₂ + *Cl → MoCl₃(g)", "notation": "A star marks an atom or group that is bound to the metal, and (g) one molecule in the gas. The adatom is written with every ligand that touches it, whether or not that also touches the terrace.", "surface": "Mo(110), with one Mo adatom as *MoCl₂, and 1 further Cl on the terrace in each cell (0.9 per nm²). A learned potential relaxed 240 arrangements, and DFT 3 of the lowest that have just those ligands on the adatom, a further Cl near it and a whole terrace. The lowest that kept those ligands and the terrace in DFT began the search for paths. But the energies count from a form that r²SCAN+rVV10 puts about 0.15 eV lower. It came from a later check, which compared the minima that DFT had already met with any new ones that a learned potential proposed and DFT relaxed, with the further Cl at any distance. Another may be lower still.", "series": [{"series": "A metal's adatom takes a ligand from the terrace and desorbs (the element that it takes: Cl; the atoms of that element that it already has: 2; its other ligands, which are O atoms: 0; the atoms of that element on the cell's terrace: 1)", "what_changes": "the metal and its face", "here": "Mo on Mo(110)"}, {"series": "A metal's adatom takes a ligand from the terrace and desorbs (the metal and its face: Mo on Mo(110); the atoms of that element that it already has: 2; its other ligands, which are O atoms: 0; the atoms of that element on the cell's terrace: 1)", "what_changes": "the element that it takes", "here": "Cl"}, {"series": "A metal's adatom takes a ligand from the terrace and desorbs (the metal and its face: Mo on Mo(110); the element that it takes: Cl; its other ligands, which are O atoms: 0; the atoms of that element on the cell's terrace: 1)", "what_changes": "the atoms of that element that it already has", "here": 2}, {"series": "A metal's adatom takes a ligand from the terrace and desorbs (the metal and its face: Mo on Mo(110); the element that it takes: Cl; the atoms of that element that it already has: 2; the atoms of that element on the cell's terrace: 1)", "what_changes": "its other ligands, which are O atoms", "here": 0}, {"series": "A metal's adatom takes a ligand from the terrace and desorbs (the metal and its face: Mo on Mo(110); the element that it takes: Cl; the atoms of that element that it already has: 2; its other ligands, which are O atoms: 0)", "what_changes": "the atoms of that element on the cell's terrace", "here": 1}], "method": {"slab": "The slab was cut from the bulk crystal, with 4 atomic layers. The lowest 2 are held at the bulk's places. For this record DFT relaxed all but the 32 held atoms of the slab's 68 (Mo₆₅Cl₃), in a periodic cell of 10.89 by 10.89 Å at 109° (1.12 nm²) that is 22.5 Å high.", "dft": "Plane-wave PAW DFT, with a cutoff of 510 eV (around which the plane waves fade out), a 3×3 mesh of k-points centred on Γ, Gaussian smearing of 0.2 eV and a dipole correction. Each gas is one molecule in a box, at the same cutoff. Structures were converged on r²SCAN+rVV10's own forces, to 0.03 eV/Å unless a doubt says otherwise, by our optimiser, in which a learned potential only chooses the next point. Each energy is then a single point with a search for lower electronic states, magnetic ones included. The values in rev-vdW-DF2 and RPBE are such single points on r²SCAN+rVV10's structures, and not those methods' own minima or saddles. RPBE has no dispersion term, so can put a state that dispersion binds, as it does a large adsorbed molecule, far too high.", "search": "Paths were searched with the potential PET-MAD (PET-MAD-S 1.6, learned from r²SCAN without spin), with D3(BJ) added. From 2 choices of reacting atoms it relaxed 95 poses with the bonds half made, tried to climb from 2 of them to saddles, and drove the bonds from 10 other starts, and found 10 paths, repeats included. The choices were of these sorts: with Cl pulled along the terrace; with Cl pulled off the terrace. 3 of the lowest paths were then tried in DFT. The record gives the lowest, preferring those without side reactions. Each saddle has a negative curvature in DFT, and was followed down on both sides. A lower path, or another reaction altogether, may exist. Beside those counts, a second search from 22 new starts, with another learned potential, offered DFT one further path. A further search with the first potential set a terrace's Cl down all around the group, and pulled it in from 8 places where it came to rest. That gave no path, or none that looked clearly better, for DFT to follow.", "zero_point_terms": "They are harmonic, from the vibrations of 8 atoms at and around the reacting bonds, with all the others held.", "warnings": "The optimiser's points go through the program's interface for dynamics, which can warn of a trajectory's energy whenever the search jumps to an unrelated structure. A real change of electronic state at a given structure shows against its single point, and is then listed as a doubt."}, "known_errors": ["This sort of step hasn't been checked against measurements. In a related check of 14 measured bonds of H, O, Cl and I atoms to metals, r²SCAN+rVV10 overbound by a mean 12% (28% in the four with a halogen), where RPBE erred by 5%.", "In 25 such steps whose site and path were searched again, from other seeds and harder, the barrier moved by a mean 0.09 eV (16%). It fell by 0.1 to 0.2 eV in four, and rose by 0.1 to 0.5 eV in six. ", "Energies are electronic ones, extrapolated to no smearing, with no zero-point, thermal or entropy terms and no spin–orbit coupling. They hold for this slab and coverage, and the slab's size wasn't varied for this case.", "The adatom stands for one that a step edge, an ion or earlier etching has supplied, and the cost of making it isn't included. Real metals often etch through a thicker reacted layer, or as dimers and trimers, which weren't calculated."], "doubts": ["The leaving molecule has an open shell, for which semilocal DFT without spin–orbit coupling is less sure. That bears only on the energies to the gas.", "Some of these results are doubtful; see the notes after them."], "reacting_bonds": {"mechanism_searched": "The adatom binds one more Cl, which may also stay bound to the terrace. The path ends at the adsorbed MoCl₃, if that has a minimum, and the desorption is then given only as an energy.", "bonds_to_form": ["Mo65–Cl68"], "bonds_free_to_break_or_stay": ["Mo64–Cl68", "Mo52–Cl68", "Mo63–Cl68"]}, "outcome": "One saddle was found on the path. The step's largest rise is from the surface before the step to the products apart. Another ligand's bond also changes on the way, so the path isn't that of this uptake alone. The barrier counts from before a move of 1.7 Å to the path's start, whose own saddle wasn't located. At the path's end the new ligand is clear of the terrace.", "values": [{"quantity": "barrier, on a path with further reactions", "definition": "The energy of the saddle less that of the surface before the step. The path itself starts 0.15 eV above the latter, and no barrier between those two was calculated.", "eV": {"r²SCAN+rVV10": 1.23, "rev-vdW-DF2": 1.27, "RPBE": 1.35}, "agreement": "The slab's 2 methods with dispersion span 0.04 eV, or 3% of r²SCAN+rVV10's value.", "zero_point_term_to_add_eV": {"r²SCAN+rVV10": -0.02}}, {"quantity": "reverse barrier, with further reactions", "definition": "The energy of the saddle less that of the path's end. It isn't that of the equation as written, since other bonds have changed too (in the path's end, Mo65–Cl67 parted).", "eV": {"r²SCAN+rVV10": 0.43, "rev-vdW-DF2": 0.4, "RPBE": 0.56}, "agreement": "The slab's 2 methods with dispersion span 0.03 eV, or 7% of r²SCAN+rVV10's value.", "zero_point_term_to_add_eV": {"r²SCAN+rVV10": -0.02}}, {"quantity": "largest rise", "definition": "Each method's own largest rise from one state to a later one, between the reactants and the products, among the states that it calculated. In r²SCAN+rVV10 it's from the surface before the step to the products apart.", "eV": {"r²SCAN+rVV10": 6.16, "rev-vdW-DF2": 6.2, "RPBE": 4.38}, "agreement": "The slab's 2 methods with dispersion span 0.04 eV, or 1% of r²SCAN+rVV10's value.", "zero_point_term_to_add_eV": {"r²SCAN+rVV10": -0.04}}, {"quantity": "reaction energy", "definition": "The energy of the products apart less that of the surface before the step. It's negative where the step releases energy. The surface after was relaxed from this path's end, and may not be in its lowest form.", "eV": {"r²SCAN+rVV10": 6.16, "rev-vdW-DF2": 6.2, "RPBE": 4.38}, "agreement": "The slab's 2 methods with dispersion agree on the sign, and span 0.04 eV, or 1% of r²SCAN+rVV10's value. RPBE, without dispersion, has the same sign as r²SCAN+rVV10.", "zero_point_term_to_add_eV": {"r²SCAN+rVV10": -0.04}}, {"quantity": "reaction energy before anything leaves, with further reactions", "definition": "The energy of the path's end less that of the surface before the step. The path's end may not be the adsorbed product's lowest form. It isn't that of the equation as written, since other bonds have changed too (in the path's end, Mo65–Cl67 parted).", "eV": {"r²SCAN+rVV10": 0.8, "rev-vdW-DF2": 0.86, "RPBE": 0.79}, "agreement": "The slab's 2 methods with dispersion agree on the sign, and span 0.06 eV, or 7% of r²SCAN+rVV10's value. RPBE, without dispersion, has the same sign as r²SCAN+rVV10.", "zero_point_term_to_add_eV": {"r²SCAN+rVV10": 0.0}}, {"quantity": "desorption energy of what leaves, with further reactions", "definition": "The energy of the products apart less that of the path's end. It includes the surface's relaxation afterwards, and no barrier to it was searched for. The path's end may not be the adsorbed product's lowest form. It isn't that of the equation as written, since other bonds have changed too (in the path's end, Mo65–Cl67 parted).", "eV": {"r²SCAN+rVV10": 5.36, "rev-vdW-DF2": 5.34, "RPBE": 3.59}, "agreement": "The slab's 2 methods with dispersion agree on the sign, and span 0.02 eV, or 0% of r²SCAN+rVV10's value. RPBE, without dispersion, has the same sign as r²SCAN+rVV10.", "zero_point_term_to_add_eV": {"r²SCAN+rVV10": -0.04}}, {"quantity": "reaction energy to the lowest adsorbed product found", "definition": "The energy of the lowest adsorbed product of a separate search, to which no path was calculated, less that of the surface before the step. In it the adatom is on 3 terrace atoms, and has Cl at 2.40 Å (on 1 terrace atom), Cl at 2.57 Å (on 3 terrace atoms) and Cl at 2.57 Å (on 3 terrace atoms).", "eV": {"r²SCAN+rVV10": 0.88, "rev-vdW-DF2": 0.95, "RPBE": 1.02}, "agreement": "The slab's 2 methods with dispersion agree on the sign, and span 0.07 eV, or 8% of r²SCAN+rVV10's value. RPBE, without dispersion, has the same sign as r²SCAN+rVV10."}, {"quantity": "desorption energy from the lowest adsorbed product found", "definition": "The energy of the products apart less that of this adsorbed product. No barrier to it was searched for.", "eV": {"r²SCAN+rVV10": 5.28, "rev-vdW-DF2": 5.25, "RPBE": 3.36}, "agreement": "The slab's 2 methods with dispersion agree on the sign, and span 0.03 eV, or 1% of r²SCAN+rVV10's value. RPBE, without dispersion, has the same sign as r²SCAN+rVV10."}], "states": {"about": "All of these are r²SCAN+rVV10's, unless a key names another method. An atom's number is its place in the cell, and a bonded neighbour is any atom within about 1.3 times the sum of the covalent radii, which at a saddle can be a mere contact. Energies count from the surface before the step, with any arriving gas far away. An imaginary wavenumber is from DFT's curvature along a direction that the optimiser's model gave, so its size is a lower limit. Atoms' moments are Hirshfeld's. Where a molecule has no bound empty level, its LUMO is a state of its box. A d band's centre is taken from 10 eV below the Fermi level to 5 eV above. The dipole is the whole cell's, and is positive where its positive end is on top.", "in_order": [{"state": "the surface before the step", "is": "a minimum", "energy_eV": 0.0, "lengths_Å": {"Mo65–Cl68": 4.93, "Mo64–Cl68": 2.51, "Mo52–Cl68": 2.57, "Mo63–Cl68": 2.56}, "bonded_neighbours_Å": {"Mo52": "Cl68 2.57, 10 Mo at 2.67 to 3.15", "Mo63": "Cl68 2.56, 10 Mo at 2.63 to 3.14", "Mo64": "Cl68 2.51, 10 Mo at 2.63 to 3.20", "Mo65": "Cl67 2.37, Cl66 2.38, Mo61 2.46, Mo50 2.47, Mo49 2.95, Mo62 2.95", "Cl68": "Mo64 2.51, Mo63 2.56, Mo52 2.57"}, "bader_charges_e": {"Mo52": 0.13, "Mo63": 0.14, "Mo64": 0.14, "Mo65": 0.49, "Cl68": -0.64}, "work_function_eV": 4.58, "d_band_centres_from_the_fermi_level_eV": {"Mo52": -0.45, "Mo63": -0.44, "Mo64": -0.39, "Mo65": -0.27}, "dipole_e_Å": 0.15}, {"state": "the path's start", "is": "a minimum", "energy_eV": 0.15, "lengths_Å": {"Mo65–Cl68": 4.74, "Mo64–Cl68": 2.51, "Mo52–Cl68": 2.57, "Mo63–Cl68": 2.58}, "other_bonds_since_the_reactants": "Mo53–Cl67, Mo54–Cl67 and Mo61–Cl66 formed"}, {"state": "the saddle", "is": "a saddle", "energy_eV": 1.23, "lengths_Å": {"Mo65–Cl68": 2.43, "Mo64–Cl68": 3.43, "Mo52–Cl68": 3.79, "Mo63–Cl68": 5.02}, "angles_deg": {"Mo64–Cl68–Mo65": 84, "Mo52–Cl68–Mo65": 94, "Mo63–Cl68–Mo65": 115}, "imaginary_wavenumber_per_cm": 81, "bonded_neighbours_Å": {"Mo52": "10 Mo at 2.64 to 3.18", "Mo63": "10 Mo at 2.63 to 3.15", "Mo64": "10 Mo at 2.65 to 3.15", "Mo65": "Cl68 2.43, Cl66 2.49, Cl67 2.88, Mo61 2.48, Mo49 2.53, Mo50 2.58, Mo62 3.31", "Cl68": "Mo65 2.43"}, "bader_charges_e": {"Mo52": -0.04, "Mo63": -0.06, "Mo64": 0.04, "Mo65": 0.57, "Cl68": -0.64}, "work_function_eV": 4.7, "dipole_e_Å": 0.08, "other_bonds_since_the_reactants": "Mo53–Cl67, Mo54–Cl67, Mo57–Cl66 and Mo61–Cl66 formed, and Mo65–Cl67 parted"}, {"state": "the path's end", "is": "a minimum", "energy_eV": 0.8, "lengths_Å": {"Mo65–Cl68": 2.3, "Mo64–Cl68": 5.68, "Mo52–Cl68": 5.92, "Mo63–Cl68": 6.7}, "bonded_neighbours_Å": {"Mo52": "10 Mo at 2.64 to 3.17", "Mo63": "10 Mo at 2.64 to 3.15", "Mo64": "10 Mo at 2.64 to 3.15", "Mo65": "Cl68 2.30, Cl66 2.48, Mo50 2.48, Mo61 2.54, Mo49 2.65, Mo62 3.01", "Cl68": "Mo65 2.30"}, "bader_charges_e": {"Mo52": -0.07, "Mo63": -0.06, "Mo64": -0.04, "Mo65": 0.61, "Cl68": -0.58}, "work_function_eV": 5.1, "dipole_e_Å": -0.17, "other_bonds_since_the_reactants": "Mo53–Cl67, Mo54–Cl67, Mo57–Cl66 and Mo61–Cl66 formed, and Mo65–Cl67 parted"}, {"state": "the surface after the step", "is": "a minimum", "bonded_neighbours_Å": {"Mo52": "10 Mo at 2.65 to 3.15", "Mo63": "10 Mo at 2.65 to 3.14", "Mo64": "10 Mo at 2.65 to 3.14"}, "bader_charges_e": {"Mo52": -0.07, "Mo63": -0.07, "Mo64": -0.07}, "work_function_eV": 4.74, "dipole_e_Å": 0.08}, {"state": "the leaving gas", "is": "a molecule of MoCl₃", "lengths_Å": {"Mo65–Cl68": 2.24}, "bonded_neighbours_Å": {"Mo65": "Cl68 2.24, Cl66 2.24, Cl67 2.24", "Cl68": "Mo65 2.24"}, "bader_charges_e": {"Mo65": 1.53, "Cl68": -0.51}, "moments_muB": {"molecule": 3.0, "Mo65": 2.71}, "homo_lumo_gap_eV": {"r²SCAN+rVV10": 1.81}}]}, "structures": {"about": "Positions in Å of the reacting groups and the atoms that hold them, with the vacuum along +z. The minima and saddles are r²SCAN+rVV10's. The slab is periodic in its plane, so two bonded atoms may be printed a cell apart.", "the path's start": "Mo49 3.66 5.09 12.62; Mo50 2.70 7.78 12.56; Mo52 4.57 2.50 12.61; Mo53 6.38 5.09 12.64; Mo54 5.44 7.69 12.65; Mo57 -1.85 5.14 12.57; Mo61 0.99 5.11 12.70; Mo62 -0.06 7.75 12.68; Mo63 -0.87 10.20 12.63; Mo64 1.73 2.60 12.63; Mo65 2.52 6.36 14.47; Cl66 0.11 6.26 14.83; Cl67 5.03 6.08 14.72; Cl68 3.08 1.65 14.52", "the saddle": "Mo49 3.63 5.11 12.62; Mo50 2.71 7.75 12.59; Mo52 4.54 2.54 12.60; Mo53 6.42 5.10 12.64; Mo54 5.42 7.73 12.65; Mo57 -1.84 5.17 12.62; Mo61 0.95 5.09 12.59; Mo62 -0.02 7.73 12.69; Mo63 -0.90 10.22 12.59; Mo64 1.83 2.55 12.61; Mo65 2.22 6.08 14.49; Cl66 -0.27 6.05 14.68; Cl67 5.09 6.12 14.60; Cl68 2.74 3.97 15.60", "the path's end": "Mo49 3.57 5.18 12.78; Mo50 2.70 7.77 12.59; Mo52 4.54 2.56 12.59; Mo53 6.46 5.08 12.61; Mo54 5.41 7.71 12.66; Mo57 -1.85 5.15 12.60; Mo61 0.92 5.06 12.64; Mo62 0.01 7.72 12.67; Mo63 -0.90 10.25 12.59; Mo64 1.84 2.55 12.59; Mo65 1.98 6.39 14.52; Cl66 -0.47 6.07 14.63; Cl67 5.31 6.00 14.55; Cl68 2.68 6.38 16.71"}, "notes_on_the_results": {"doubts": ["By the path's end, Mo65–Cl67 parted too. The equation doesn't show that, and the energies include it."]}, "run_times": ["search for an adatom's site with the learned potential PET-MAD and D3(BJ), 2 runs (68 atoms): 485 to 765 s each on 16 vCPUs (AMD EPYC).", "r²SCAN+rVV10 relaxation, with the learned potential PET-MAD choosing the steps, 12 runs (64 to 68 atoms): 125 to 1,443 s each on 16 vCPUs (AMD EPYC, Intel Xeon, Intel Xeon 6975P-C).", "r²SCAN+rVV10 single point, with a search for lower electronic states, 15 runs (64 to 68 atoms): 602 to 1,070 s each on 16 vCPUs (AMD EPYC, AMD EPYC 9755, Intel Xeon).", "r²SCAN+rVV10 relaxations of a molecule in the DFT code, from several shapes and spins (4 atoms): 1,713 s on 8 vCPUs (AMD EPYC).", "search for the step's paths with the learned potential PET-MAD and D3(BJ) (68 atoms): 1,076 s on 16 vCPUs (AMD EPYC).", "starts for a second search with the learned potential PET-MAD and D3(BJ) (68 atoms): 269 s on 8 vCPUs (AMD EPYC).", "searches for saddles and their ends with a learned potential, and not DFT (68 atoms): 15 s on one shared H100.", "single points on a second search's paths with the learned potential PET-MAD and D3(BJ) (68 atoms): 57 s on 4 vCPUs (AMD EPYC).", "r²SCAN+rVV10 search for saddles and their ends in the DFT code, with the learned potential PET-MAD choosing the steps (68 atoms): 2,298 s on 16 vCPUs (Intel Xeon).", "r²SCAN+rVV10 relaxation of a molecule in the DFT code, with the learned potential PET-MAD choosing the steps, 2 runs (4 atoms): 55 to 61 s each on 8 vCPUs (AMD EPYC).", "r²SCAN+rVV10 single point of a molecule in the DFT code, with a search for lower electronic states, 2 runs (4 atoms): 36 to 37 s each on 8 vCPUs (AMD EPYC).", "rev-vdW-DF2 single point of a molecule in the DFT code, with a search for lower electronic states (4 atoms): 32 s on 8 vCPUs (AMD EPYC).", "RPBE single point of a molecule in the DFT code, with a search for lower electronic states (4 atoms): 19 s on 8 vCPUs (AMD EPYC).", "rev-vdW-DF2 single point, with a search for lower electronic states, 2 runs (68 atoms): 307 to 489 s each on 16 vCPUs (AMD EPYC, AMD EPYC 9755).", "RPBE single point, with a search for lower electronic states, 2 runs (68 atoms): 369 to 520 s each on 16 vCPUs (AMD EPYC, AMD EPYC 9755).", "rev-vdW-DF2 single points on 3 structures in the DFT code, with a search for lower electronic states (68 atoms): 923 s on 16 vCPUs (AMD EPYC).", "RPBE single points on 3 structures in the DFT code, with a search for lower electronic states (68 atoms): 831 s on 16 vCPUs (AMD EPYC).", "r²SCAN+rVV10 force constants by finite differences in the DFT code, 4 runs (64 to 68 atoms): 925 to 2,478 s each on 16 vCPUs (AMD EPYC, AMD EPYC 9755, Intel Xeon).", "r²SCAN+rVV10 force constants by finite differences in the DFT code (4 atoms): 172 s on 8 vCPUs (AMD EPYC).", "search for paths from an adatom's other sides with the learned potential PET-MAD and D3(BJ) (68 atoms): 746 s on 16 vCPUs (Intel Xeon)."]}